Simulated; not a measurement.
{"formula": "Zr2Pd2InBi", "space_group": "I-42d", "property": "band gap under pressure", "method": {"name": "r²SCAN, from cells of slightly less and more volume with the shape and atoms relaxed, at 0 K", "program": "dft", "known_error": "In our tests of r²SCAN on nine mostly stiff crystals without moments, the gap's dE/d ln V was on average 1.0 eV from the measured one and its dE/dP 7 meV per GPa, though a soft crystal's error per GPa can be many times that."}, "notes": ["The slopes leave out spin–orbit coupling, which can change them.", "The remaining notes are on the crystal's structure and ground state.", "Without spin–orbit coupling, the gap in r²SCAN of a compound of Pb, Bi or Po can be far wider than the real one, as it is in PbTe and Bi₂Te₃."], "caution": "Some of these results are doubtful; see the notes after them.", "structure": {"cell": {"a": 6.414, "c": 12.87}, "sites": [["Zr", "8c", 0, 0, 0.2447], ["Pd", "8d", 0.247, 0.25, 0.125], ["In", "4a", 0, 0, 0], ["Bi", "4b", 0, 0, 0.5]], "relaxed_in": "r²SCAN", "starting_structure": "a calculated one from the Open Quantum Materials Database"}, "values": {"gap_slope_with_pressure_meV_per_GPa": 5.4, "gap_slope_with_log_volume_eV": -0.64, "least_direct_gap_slope_with_log_volume_eV": -0.64, "hydrostatic_bulk_modulus_GPa": 118}, "ground_state": {"method": "r²SCAN", "program": "dft", "energy_above_hull_meV_per_atom": 0, "band_gap_eV": 0.5, "band_gap_with_spin_orbit_eV": 0.47, "magnetic_order": "none"}, "notes_on_the_results": {"notes": ["With 2% less and more volume (steps of 0.02 in ln V), and the shape and atoms relaxed, the pressure changes by +2.47 and −2.24 GPa, which is a bulk modulus of 118 GPa. Each 1% of volume changes a by 0.32% and c by 0.35%.", "The r²SCAN gap changes by +13 meV when squeezed and by −13 meV when stretched, so dE/d ln V is −0.64 eV and dE/dP is 5.4 meV per GPa.", "The gap stays direct, so the least direct gap has nearly the same slope.", "A slope of under 1 eV in the volume is within the method's error, so even its sign is unsure."]}, "run_times": {"this_property": ["r²SCAN relaxation in a fixed cell, 5 runs (12 atoms, 147 k-points): from 9 s (1 step) to 20 s (3 steps) on 16 vCPUs (AMD EPYC), summing to 72 s.", "r²SCAN single point with band energies, 3 runs (12 atoms, 5×5×5 k-mesh, bands at 31 k-points): 27 to 31 s each on 4 vCPUs (AMD EPYC), summing to 87 s.", "Together these used 25 vCPU-minutes."]}}